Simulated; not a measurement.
{"formula": "Be4B", "space_group": "P4/nmm", "property": "the elastic constants, and the bulk, shear and Young's moduli", "method": {"name": "small strains, starting from the crystal as relaxed in r²SCAN", "program": "our DFT code", "run_in": "r²SCAN", "as_run": ["Our DFT code strained the relaxed crystal, in r²SCAN."], "in_general": "The cell is strained slightly along each independent direction, its atoms are relaxed, and the elastic constants are read from the stresses, in the ground state's own method and magnetic order. The moduli are Hill's means for a dense polycrystal at 0 K. They say how a perfect crystal gives at first, and nothing of when it yields or breaks. Our DFT code, VASP or ABINIT gives the forces and stresses, and our own scripts fit the constants to them. Outside our DFT code they also relax the atoms, and they correct VASP's stress for its cutoff."}, "notes": ["Our DFT code strained the relaxed crystal, in r²SCAN."], "values": {"bulk_modulus_in_GPa": 141, "shear_modulus_in_GPa": 160, "Young's_modulus_in_GPa": 348}, "structure": {"origin_choice": 2, "cell": {"a": 3.349, "c": 6.998}, "sites": [["Be", "2a", 0.75, 0.25, 0], ["Be", "2c", 0.25, 0.25, 0.4809], ["Be", "4f", 0.75, 0.25, 0.3051], ["B", "2c", 0.25, 0.25, 0.1693]], "relaxed_in": "r²SCAN", "starting_structure": "a measured one from the Crystallography Open Database"}, "notes_on_the_results": {"notes": ["Elastic constants in GPa (atoms relaxed under strains of about 2%, x along a and y in the plane of a and b): C₁₁ = 385, C₁₂ = −16.5, C₁₃ = 50.4, C₃₃ = 326, C₄₄ = 182, C₆₆ = 117.", "A polycrystal, by Hill's mean: bulk modulus 141 GPa, shear modulus 160 GPa, Young's modulus 348 GPa, Poisson's ratio 0.09."]}, "run_times": {"this_calculation": ["Our DFT code, r²SCAN relaxation in a fixed cell for the elastic constants, 4 runs (10 atoms, 4,000 k-points, 4 steps): 19 to 60 s each on 16 vCPUs (Intel Xeon), summing to 2.7 min."]}}